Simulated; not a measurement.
{"formula": "Sb2Se3", "space_group": "Pnma", "property": "the optical frequencies, with the atoms that move in each", "method": {"name": "lattice dynamics at Γ, starting from the crystal as relaxed in revPBE", "program": "our DFT code", "run_in": "revPBE", "as_run": ["Our DFT code calculated the vibrations at Γ by perturbation theory in revPBE, for the relaxed crystal."], "in_general": "The harmonic frequencies at the zone centre of the primitive cell are calculated in the ground state's own method and magnetic order, for a metal or an insulator. They leave out the longitudinal shift, anharmonicity and the rest of the zone, so they can't show that a crystal is stable. Against 15 or more crystals' measurements, r²SCAN's and HSE06's highest frequency was typically 2 or 3% off, more if soft. Our DFT code gives the force constants, or VASP the forces on displaced atoms, from which our own scripts take them. The scripts impose the crystal's symmetry and the acoustic sum rule, and find the modes."}, "notes": ["Our DFT code calculated the vibrations at Γ by perturbation theory in revPBE, for the relaxed crystal."], "caution": "Some of these results are doubtful; see the notes after them.", "structure": {"cell": {"a": 18.098, "b": 4.064, "c": 11.178}, "sites": [["Sb", "4c", 0.0354, 0.25, 0.1555], ["Sb", "4c", 0.4027, 0.25, 0.9595], ["Se", "4c", 0.0312, 0.25, 0.6425], ["Se", "4c", 0.1542, 0.25, 0.312], ["Se", "4c", 0.4017, 0.25, 0.5291]], "relaxed_in": "revPBE", "starting_structure": "a measured one from the Crystallography Open Database"}, "values": {"lowest_optical_vibration_at_Γ_in_cm⁻¹": -2, "highest_vibration_at_Γ_without_the_longitudinal_shift_in_cm⁻¹": 228}, "notes_on_the_results": {"notes": ["Optical vibrations at Γ in cm⁻¹, each with the element that has the largest share of its kinetic energy: 2i (51% Sb), 3 (51% Sb), 5 (51% Sb), 34 (73% Sb), 34 (73% Sb), 38 (50% Sb), 39 (50% Se), 44 (79% Sb), 44 (79% Sb), 48 (76% Sb), 48 (76% Sb), 52 (58% Sb), 52 (56% Sb), 53 (57% Sb), 53 (57% Sb), 55 (75% Sb), 55 (75% Sb), 67 (53% Se), 67 (53% Se), 78 (62% Se), 78 (62% Se), 80 (63% Se), 81 (63% Se), 88 (87% Se), 88 (87% Se), 93 (54% Se), 93 (62% Se), 96 (95% Se), 96 (95% Se), 96 (81% Se), 97 (75% Se), 110 (94% Se), 110 (94% Se), 119 (85% Se), 119 (85% Se), 123 (90% Se), 123 (90% Se), 129 (90% Se), 129 (90% Se), 134 (74% Se), 134 (74% Se), 137 (71% Se), 137 (71% Se), 157 (82% Se), 157 (82% Se), 175 (58% Se), 177 (57% Se), 180 (52% Sb), 181 (52% Sb), 194 (57% Se), 194 (56% Se), 201 (60% Se), 201 (60% Se), 212 (58% Se), 212 (58% Se), 227 (57% Se), 228 (57% Se). In a polar crystal these are the transverse frequencies.", "The lowest frequency is too near zero to tell whether the crystal would distort, since for such a vibration a real one under 20 cm⁻¹ can't be told from an imaginary one.", "By site, the lowest vibration's kinetic energy is 25% Sb2, 25% Sb1, 16% Se3, 16% Se1 and 16% Se2.", "With an imaginary vibration, no element's frequency in step with its copies is given, nor the root mean square of all."], "on_the_method": {"caveats": ["The lowest frequency is too near zero to tell whether the crystal would distort, since for such a vibration a real one under 20 cm⁻¹ can't be told from an imaginary one.", "Its layers, chains or molecules are all but unbound in this functional, so its volume probably depends on where the relaxation stopped."]}}, "run_times": {"this_calculation": ["Our DFT code, revPBE DFPT Γ-point phonons with their ground state, 2 runs (20 atoms): 29 min (36 k-points) and 31 min (108 k-points) on 16 vCPUs (AMD EPYC)."]}}